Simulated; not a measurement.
{"formula": "PrOF", "space_group": "R-3m", "property": "effective masses", "method": {"name": "r²SCAN without spin–orbit coupling or phonons, as the bare bands' conductivity masses, averaged over each edge's carriers at 300 K", "program": "Our DFT code and BoltzTraP2 26.3.1", "known_error": "We have no test with 4f electrons in the core, and in our tests against HSE06 with spin–orbit coupling, r²SCAN's mean masses were 8% off for the electrons of 12 semiconductors and 13% off for the holes of nine, which were mostly too light."}, "notes": ["A carrier's mass is the harmonic mean over directions.", "The distance to the next band is the least at one k-point, among the states within 0.1 eV of the edge.", "Real 4f levels, which are left out, can lie within the gap, and then take the place of a band edge.", "Values are capped at 50 mₑ. A heavier mass is only rough, and the interpolation's noise can make it far too light.", "Coordinates of k are in the reciprocal axes of the conventional cell.", "The remaining notes are on the crystal's structure and ground state.", "Pr is calculated as trivalent, with its 4f electrons held in the core, so their moment and levels are left out. Its PAW file is pslibrary's, regenerated with an added f projector that was set by agreement with VASP.", "Pr's filled 4f level can really lie above the anions' bands, and narrow the gap greatly.", "The gap in r²SCAN is usually too narrow, unless a real 4f level lies inside it."], "structure": {"cell": {"a": 4.009, "c": 19.956}, "sites": [["Pr", "6c", 0, 0, 0.2421], ["O", "6c", 0, 0, 0.1217], ["F", "6c", 0, 0, 0.3698]], "relaxed_in": "r²SCAN", "starting_structure": "a calculated one from the Materials Project"}, "values": {"electron_mass_mₑ": 1.2, "electron_masses_by_direction_mₑ": {"in the ab plane": 0.81, "along c": "over 50"}, "electron_density_of_states_mass_mₑ": 4.7, "effective_density_of_conduction_states_at_300_K_per_cm3": 2.5e+20, "conduction_bottom_at": "near k = (0.33, 0.34, 0.02)", "distance_to_the_next_conduction_band_eV": 1.39, "hole_mass_mₑ": 2.6, "hole_masses_by_direction_mₑ": {"in the ab plane": 1.8, "along c": "over 50"}, "hole_density_of_states_mass_mₑ": 7.9, "effective_density_of_valence_states_at_300_K_per_cm3": 5.6e+20, "valence_top_at": "near k = (0.33, 0.34, 0.02)", "distance_to_the_next_valence_band_eV": 0.48}, "ground_state": {"method": "r²SCAN", "program": "our DFT code", "energy_above_hull_meV_per_atom": 0, "magnetic_order_without_4f_moments": "none"}, "notes_on_the_results": {"notes": ["Electrons, whose edge lies at a point near k = (0.33, 0.34, 0.02): 0.81 mₑ in the ab plane and 160 along c, with a harmonic mean of 1.22. Their density-of-states mass, with all bands and valleys, is 4.68 mₑ. At the edge's own wavevector, the next band lies 1.58 eV higher. Among the states within 0.1 eV of the edge, that vertical distance falls to about 1.39 eV.", "Holes, whose edge lies at a point near k = (0.33, 0.34, 0.02): 1.75 mₑ in the ab plane and 770 along c, with a harmonic mean of 2.62. Their density-of-states mass, with all bands and valleys, is 7.88 mₑ. At the edge's own wavevector, the next band lies 0.78 eV lower. Among the states within 0.1 eV of the edge, that vertical distance falls to about 0.48 eV."]}, "run_times": {"this_property": ["Our DFT code, r²SCAN single point with band energies, 6 runs (6 atoms, 108 k-points): from 6 s (bands at 1 k-point) to 16 s (bands at 320 k-points) on 4 vCPUs (Intel Xeon), summing to 67 s.", "BoltzTraP2, band interpolation and Boltzmann transport (6 atoms, 3 bands, 457 irreducible k-points): 7 s on 4 vCPUs (Intel Xeon).", "Together these used 4.9 vCPU-minutes."]}}